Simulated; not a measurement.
{"formula": "Sr2FeAsO6", "space_group": "Fm-3m", "property": "band gap and magnetic moments under pressure", "method": {"name": "r²SCAN+U (U = 2.5 eV on Fe), from cells of slightly less and more volume with the shape and atoms relaxed, at 0 K", "program": "dft", "known_error": "In our tests of r²SCAN on nine mostly stiff crystals without moments, the gap's dE/d ln V was on average 1.0 eV from the measured one and its dE/dP 7 meV per GPa, though a soft crystal's error per GPa can be many times that, and those tests say nothing of a magnet's slopes."}, "notes": ["The remaining notes are on the crystal's structure and ground state.", "In our tests on oxides, the gap in r²SCAN with a U missed measured ones by 0.5 eV on average, and was about as often too wide as too narrow.", "r²SCAN+U can choose the wrong magnetic order, or give one to a crystal that really has none."], "caution": "Some of these results are doubtful; see the notes after them.", "structure": {"cell": {"a": 7.697}, "sites": [["Sr", "8c", 0.25, 0.25, 0.25], ["Fe", "4a", 0, 0, 0], ["As", "4b", 0.5, 0.5, 0.5], ["O", "24e", 0.2608, 0, 0]], "relaxed_in": "r²SCAN+U (U = 2.5 eV on Fe)", "starting_structure": "a calculated one from the Alexandria database"}, "values": {"gap_slope_with_pressure_meV_per_GPa": null, "gap_slope_with_log_volume_eV": null, "least_direct_gap_slope_with_log_volume_eV": -4.23, "log_moment_slope_with_log_volume": 0.0, "hydrostatic_bulk_modulus_GPa": 177}, "ground_state": {"method": "r²SCAN+U", "program": "dft", "energy_above_hull_meV_per_atom": 72, "band_gap_eV": 2.18, "magnetic_order": "antiferromagnetic"}, "notes_on_the_results": {"notes": ["With 2% less and more volume (steps of 0.02 in ln V), and the shape and atoms relaxed, in the same magnetic order, the pressure changes by +3.71 and −3.39 GPa, which is a bulk modulus of 177 GPa.", "The r²SCAN+U gap changes by +85 meV when squeezed and by −118 meV when stretched. Those make no single slope, as the bottom of the conduction bands moves to another k-point when stretched. The squeezed side alone gives a dE/d ln V of −4.23 eV and the stretched side −5.91, and neither counts as a result.", "The least direct gap changes by +85 meV when squeezed and by −84 meV when stretched, so its dE/d ln V is −4.23 eV and its dE/dP is 23.8 meV per GPa.", "The integral of the spin density's size, which is 0.48 μB per atom, changes by −0.01% when squeezed and by 0.00% when stretched, so d ln m/d ln V is 0.00.", "The remaining notes are on the crystal's structure and ground state.", "The crystal's relaxation began in space group I4/m with 10 atoms in the primitive cell, and ended within 0.03 Å of the higher symmetry of space group Fm-3m."]}, "run_times": {"this_property": ["r²SCAN+U relaxation in a fixed cell, 5 runs (20 atoms, 200 k-points, spin-polarised): from 14 s (1 step) to 22 s (3 steps) on 16 vCPUs (AMD EPYC), summing to 87 s.", "r²SCAN+U single point with band energies, 3 runs (20 atoms, 200 k-points, spin-polarised): from 16 s (bands at 32 k-points) to 19 s (bands at 33 k-points) on 16 vCPUs (AMD EPYC), summing to 51 s.", "Together these used 37 vCPU-minutes."]}}